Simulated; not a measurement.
{"formula": "Ag2CdMnBr6", "space_group": "R3", "property": "refractive index and optical absorption", "method": {"name": "r²SCAN+U+rVV10 by independent particles, moved to HSE06's gap, without excitons, local fields, phonons or spin–orbit coupling", "program": "dft", "known_error": "We have no test on magnets, and in our tests on 54 other crystals with direct gaps over 1.2 eV, it missed the refractive index measured below the gap by 3% on average."}, "notes": ["In a magnet one shift for all transitions is crude, and those within an ion's own shell, which colour many such crystals, are missing.", "The onsets share the error of HSE06's gap. We have no test on such magnets, and in our tests on 44 magnetic insulators of 3d metals HSE06 missed the measured gap by 0.7 eV on average.", "The remaining notes are on the crystal's structure and ground state.", "In our tests on five chlorides and bromides, the gap in r²SCAN with a U was up to 1.5 eV too narrow.", "r²SCAN+U+rVV10 can choose the wrong magnetic order, or give one to a crystal that really has none."], "structure": {"cell": {"a": 7.013, "c": 18.66}, "sites": [["Ag", "3a", 0, 0, 0], ["Ag", "3a", 0, 0, 0.4976], ["Cd", "3a", 0, 0, 0.2005], ["Mn", "3a", 0, 0, 0.6993], ["Br", "9b", 0.0301, 0.337, 0.7748], ["Br", "9b", 0.0355, 0.6854, 0.2767]], "relaxed_in": "r²SCAN+U+rVV10 (U = 1.7 eV on Mn)", "starting_structure": "a calculated one from the Alexandria database"}, "values": {"refractive_index_at_long_wavelengths": 2.07, "electronic_permittivity": 4.28, "refractive_index_at_589_nm": 2.14, "refractive_index_at_589_nm_by_polarisation": {"across c": 2.15, "along c": 2.13}, "birefringence_at_long_wavelengths": 0.023, "birefringence_at_589_nm": 0.024, "abbe_number": 20, "onset_of_direct_absorption_at_1_per_μm_eV": 3.49, "onset_above_band_gap_eV": 0.7, "onset_of_direct_absorption_at_10_per_μm_eV": 4.06, "direct_absorption_at_589_nm_per_μm": 0, "efficiency_of_an_ideal_solar_cell_0.5_μm_thick_by_direct_absorption_percent": 1.7}, "ground_state": {"method": "r²SCAN+U+rVV10", "program": "dft", "energy_above_hull_meV_per_atom": 43, "magnetic_order": "antiferromagnetic"}, "notes_on_the_results": {"notes": ["Every transition is moved up by 0.77 eV, which makes the least direct gap 2.79 eV, as in HSE06. That is also its band gap.", "The transition across r²SCAN+U+rVV10's least direct gap is weak: its Kane energy 2|p|²/m is 0.02 eV, as a mean over polarisations (0.03 across c and 0.00 along c). That is summed over the 2 transitions within about 0.03 eV of the lowest. The first transition at that point whose mean Kane energy is 1 eV or more lies 0.94 eV higher.", "Direct absorption that is under 1 per μm, but can still matter in a thick piece, begins at the least direct gap of 2.79 eV.", "Some polarisation reaches 1 per μm at 3.45 eV, and at 3.61 eV all of them do, a spread of 0.16 eV. By axis, it is first reached at 3.45 eV across c and 3.61 eV along c.", "Up to 10 eV, the mean ε₂, smoothed by 0.1 eV, has peaks of 3.8 at 6.2 eV, 5.4 at 7.3 eV and 5.1 at 8.6 eV.", "Sunlight (AM1.5G) offers 3.1 mA/cm² above the band gap of 2.79 eV, of which a film 500 nm thick on a mirror, with no reflection at its front, absorbs 0.7. With only the radiative loss of a perfect absorber with that gap, a film's efficiency would be 1.7%."]}, "run_times": {"this_property": ["HSE06 single point with band energies (20 atoms, 18 k-points, bands at 7 k-points, spin-polarised): 61 s on 32 vCPUs (AMD EPYC).", "r²SCAN+U+rVV10 single point with independent-particle optics (20 atoms, 100 k-points, 220 bands, k·p interpolation between the k-points, spin-polarised): 8.1 min on 16 vCPUs (Intel Xeon).", "r²SCAN+U+rVV10 single point with independent-particle optics (20 atoms, 100 k-points, 1 k-point for the optics, 46 empty bands, spin-polarised): 2.7 min on 16 vCPUs (Intel Xeon).", "Together these used 3.4 vCPU-hours."]}}